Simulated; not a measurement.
{"formula": "Dy3CuSnS7", "space_group": "P6_3", "property": "Bader charges", "method": {"name": "r²SCAN, with Bader's analysis of the density", "program": "our DFT code", "known_error": "In our tests on ten compounds of lanthanides with 4f in the core, our DFT code's charge on the lanthanide was 0.03 to 0.08 e higher than VASP's, and no other element's differed by more."}, "notes": ["Sites are numbered by element in the order of the structure's list, and are given only where an element's atoms differ by 0.05 e or more.", "A Bader charge is not an oxidation state: in a salt it's usually smaller, and in an alloy it also counts how the atoms share the space.", "Our own script averages the atoms' charges, and gives any maximum of the density on a bond between two like atoms of a non-metal or metalloid to those atoms.", "The values leave out spin–orbit coupling.", "The remaining notes are on the crystal's structure and ground state.", "Dy is calculated as trivalent, with its 4f electrons held in the core, so their moment and levels are left out. Its PAW file is pslibrary's, regenerated with an added f projector that was set by agreement with VASP.", "r²SCAN puts Cu's and Ag's filled d levels too high, so such a compound's gap is typically 0.6 to 1.1 eV too narrow, and can close.", "The ground state's values with spin–orbit coupling are our DFT code's without it, plus the changes that VASP finds in r²SCAN, since our DFT code can't add it with our PAW files that hold 4f electrons in the core."], "values": {"mean_charges_e": {"Dy": 1.99, "Cu": 0.38, "Sn": 1.62, "S": -1.14}, "charges_of_unlike_sites_e": {"S1": -1.08, "S2": -1.09, "S3": -1.21}, "mean_basin_volumes_Å3": {"Dy": 15.9, "Cu": 13.4, "Sn": 16.1, "S": 25.4}}, "structure": {"cell": {"a": 9.712, "c": 6.245}, "sites": [["Dy", "6c", 0.1532, 0.3602, 0], ["Cu", "2a", 0, 0, 0.1158], ["Sn", "2b", "1/3", "2/3", 0.4348], ["S", "2b", "1/3", "2/3", 0.8162], ["S", "6c", 0.0825, 0.5607, 0.2544], ["S", "6c", 0.1165, 0.2613, 0.5823]], "relaxed_in": "r²SCAN", "starting_structure": "a calculated one from the Materials Project"}, "ground_state": {"method": "r²SCAN", "program": "our DFT code", "energy_above_hull_meV_per_atom": 11, "magnetic_order_without_4f_moments": "none"}, "run_times": {"this_property": ["Our DFT code, r²SCAN single point with Bader charges (24 atoms, 96 k-points): 56 s on 4 vCPUs (AMD EPYC)."]}}